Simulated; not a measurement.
{"formula": "YAgW2O8", "space_group": "P2/c", "property": "elastic stiffness", "method": {"name": "r²SCAN, from the stresses under strains of about 1% with the atoms relaxed, at 0 K", "program": "dft", "known_error": "In our tests of r²SCAN on semiconductors and insulators without moments, the bulk modulus was typically 6% from the measured one (167 crystals), and the shear modulus 4%, mostly too high (57)."}, "notes": ["The constants are the independent ones, in Voigt's notation, with x along a and y in the plane of a and b.", "The first three moduli are a polycrystal's, as Hill's means of Reuss's and Voigt's bounds, and they give the sound speeds and the Debye temperature. The hydrostatic bulk modulus is a single crystal's, in the limit of zero pressure. The minimum conductivity is Cahill's estimate of what vibrations alone would carry in the same solid fully disordered, at high temperature, and isn't the crystal's.", "An elastically stable crystal can still have unstable vibrations.", "The values leave out spin–orbit coupling.", "The remaining notes are on the crystal's structure and ground state.", "r²SCAN puts Cu's and Ag's filled d levels too high, so such a compound's gap is typically 0.8 to 1.5 eV too narrow, and can close."], "caution": "Some of these results are doubtful; see the notes after them.", "values": {"bulk_modulus_GPa": 106, "shear_modulus_GPa": 36.5, "young_modulus_GPa": 98.3, "poisson_ratio": 0.35, "elastically_stable": true, "elastic_constants_GPa": {"C11": 216, "C12": 77.0, "C13": 110, "C22": 130, "C23": 73.3, "C33": 194, "C44": 26.1, "C55": 43.7, "C66": 46.9, "C15": -7.2, "C25": 33.4, "C35": 14.0, "C46": 15.9}, "density_g_per_cm3": 7.52, "hydrostatic_bulk_modulus_GPa": 94.1, "bulk_modulus_bounds_GPa": [94.1, 118], "shear_modulus_bounds_GPa": [31.0, 42.0], "universal_anisotropy_index": 2.0, "bulk_over_shear_modulus": 2.9, "young_moduli_along_x_y_z_GPa": [124, 70.3, 126], "linear_compressibilities_along_x_y_z_per_TPa": [0.38, 7.75, 2.5], "longitudinal_sound_speed_km_per_s": 4.54, "transverse_sound_speed_km_per_s": 2.2, "mean_sound_speed_km_per_s": 2.48, "debye_temperature_K": 316, "minimum_lattice_thermal_conductivity_W_per_m_K": 0.91}, "structure": {"cell": {"a": 5.175, "b": 5.803, "c": 11.096, "beta": 113.39}, "sites": [["Ag", "2e", 0, 0.2076, 0.25], ["Y", "2f", 0.5, 0.7809, 0.25], ["W", "4g", 0.2597, 0.3188, 0.0094], ["O", "4g", 0.1349, 0.3917, 0.5932], ["O", "4g", 0.2492, 0.1105, 0.1241], ["O", "4g", 0.2879, 0.1309, 0.8873], ["O", "4g", 0.3814, 0.432, 0.3862]], "relaxed_in": "r²SCAN", "starting_structure": "a calculated one from the Materials Project"}, "ground_state": {"method": "r²SCAN", "program": "dft", "energy_above_hull_meV_per_atom": 24, "magnetic_order": "none"}, "notes_on_the_results": {"notes": ["The crystal is so anisotropic that its polycrystal's shear modulus, and what follows from that, is only a rough guide.", "The remaining notes are on the crystal's structure and ground state.", "The crystal lies 24 meV per atom above another structure of this formula, one from the Materials Project in space group C2/m."]}, "run_times": {"this_property": ["r²SCAN relaxation in a fixed cell for the elastic constants, 9 runs (24 atoms, 75 k-points): from 31 s (6 steps) to 80 s (7 steps) on 16 vCPUs (Intel Xeon), summing to 6.8 min."]}}